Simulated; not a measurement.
{"formula": "C5H4CuNS", "space_group": "C2/c", "property": "band gap", "method": {"name": "HSE06, without phonons or spin–orbit coupling, but for the values that name the coupling", "program": "dft", "known_error": "In our tests on 80 compounds of Cu or Ag, HSE06 missed the measured gap by 0.35 eV on average, and was usually too narrow."}, "notes": ["HSE06's band edges were sought on its k-mesh, at points where the ground state's bands lie at or near their edges, and where its own levels pointed to a narrower gap. So a place that symmetry doesn't fix is usually taken from those bands, and is only rough.", "Coordinates of k are in the reciprocal axes of the conventional cell."], "caution": "The crystal's structure or ground state is in some doubt; see the notes after the results.", "values": {"band_gap_eV": 2.79, "gap_type": "indirect", "valence_top_at": "Γ", "conduction_bottom_at": "near k = (0.12, 0.61, 0.02)", "least_direct_gap_eV": 2.82, "least_direct_gap_at": "Γ", "band_gap_with_spin_orbit_eV": 2.78}, "structure": {"cell": {"a": 18.068, "b": 10.522, "c": 11.233, "beta": 129.39}, "sites": [["N", "4e", 0, 0.0908, 0.25], ["N", "8f", 0.1635, 0.3229, 0.6824], ["H", "8f", 0.0501, 0.1554, 0.982], ["H", "8f", 0.0509, 0.0792, 0.4744], ["H", "8f", 0.174, 0.3874, 0.051], ["H", "8f", 0.1659, 0.4133, 0.5214], ["H", "8f", 0.1809, 0.1801, 0.3876], ["H", "8f", 0.1761, 0.2223, 0.8521], ["Cu", "4e", 0, 0.2776, 0.25], ["Cu", "8f", 0.0434, 0.4138, 0.6106], ["C", "4e", 0, 0.8222, 0.25], ["C", "8f", 0.0277, 0.0237, 0.3745], ["C", "8f", 0.0277, 0.1072, 0.8788], ["C", "8f", 0.1654, 0.2968, 0.2146], ["C", "8f", 0.2079, 0.323, 0.1475], ["C", "8f", 0.2109, 0.2063, 0.3328], ["C", "8f", 0.2043, 0.3478, 0.618], ["C", "8f", 0.209, 0.2392, 0.7996], ["S", "4e", 0, 0.657, 0.25], ["S", "8f", 0.0603, 0.372, 0.1549]], "relaxed_in": "r²SCAN+rVV10", "starting_structure": "a measured one from the Crystallography Open Database"}, "ground_state": {"method": "r²SCAN+rVV10", "program": "dft", "energy_above_hull_meV_per_atom": 215, "band_gap_eV": 1.79, "magnetic_order": "none"}, "notes_on_the_results": {"notes": ["The gap with spin–orbit coupling is HSE06's, less the 0.01 eV that the coupling takes from the gap in r²SCAN on this structure.", "The remaining notes are on the crystal's structure and ground state.", "Its volume ends 5% smaller than in the measured structure from which it began."]}, "run_times": {"this_property": ["HSE06 single point with band energies (72 atoms, 16 k-points, bands at 4 k-points): 53 s on 32 vCPUs (AMD EPYC).", "r²SCAN single point, 2 runs (72 atoms): 10 s (16 k-points) and 21 s (48 k-points) on 16 vCPUs (AMD EPYC).", "r²SCAN single point with band energies, 2 runs (72 atoms, 16 k-points): 20 s (bands at 20 k-points) and 21 s (bands at 25 k-points) on 16 vCPUs (AMD EPYC).", "r²SCAN+SOC single point with band energies (72 atoms, 16 k-points, with a search for the band edges over many further k-points): 66 s on 16 vCPUs (AMD EPYC).", "Together these used 65 vCPU-minutes.", "Of these, the runs added for a study of the band edges with spin–orbit coupling (methods run: r²SCAN, r²SCAN+SOC) used 37 vCPU-minutes.", "A calculation may also rest on runs that weren't added for it."]}}